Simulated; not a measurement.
{"formula": "Ag2AuV3S6", "space_group": "P-62m", "property": "magnetic moments under pressure", "method": {"name": "r²SCAN, from cells of slightly less and more volume with the shape and atoms relaxed, at 0 K", "program": "dft", "known_error": "In our tests of r²SCAN on three strongly magnetic metals, the net moment's fall with pressure was within 12% of the measured one in two of them, but three times too small in YFe₂, and in 29 crystals whose d ln m/d ln V was 1 or more, another meta-GGA found no magnetic order in half, and typically differed by a factor of two in the rest."}, "notes": ["The values leave out spin–orbit coupling."], "caution": "The crystal's structure or ground state is in some doubt; see the notes after the results.", "values": {"log_moment_slope_with_log_volume": 9.09, "hydrostatic_bulk_modulus_GPa": 62.6}, "structure": {"cell": {"a": 5.611, "c": 7.613}, "sites": [["Ag", "2c", "1/3", "2/3", 0], ["Au", "1a", 0, 0, 0], ["V", "3g", 0.3328, 0, 0.5], ["S", "2e", 0, 0, 0.3101], ["S", "4h", "1/3", "2/3", 0.3131]], "relaxed_in": "r²SCAN", "starting_structure": "a calculated one, made by putting other elements into a structure from the Materials Project or the Crystallography Open Database and relaxing it with the learned potential PET-OMat"}, "ground_state": {"method": "r²SCAN", "program": "dft", "energy_above_hull_meV_per_atom": 1, "magnetic_order": "antiferromagnetic"}, "notes_on_the_results": {"notes": ["With 2% less and more volume (steps of 0.02 in ln V), and the shape and atoms relaxed, in the same magnetic order, the pressure changes by +1.33 and −1.18 GPa, which is a bulk modulus of 62.6 GPa. Each 1% of volume changes a by 0.48% and c by 0.05%.", "The integral of the spin density's size, which is 0.27 μB per atom, changes by −19.69% when squeezed and by +16.67% when stretched, so d ln m/d ln V is 9.09.", "The remaining notes are on the crystal's structure and ground state.", "DFT often gives a metal weak moments that the real one lacks, so this one's may not be real.", "In its magnetic order, a distortion strains the crystal by up to 0.4% and shifts atoms by up to 0.02 Å, which is averaged out in the structure that is given.", "The ground state's bands, in r²SCAN, touch or overlap only slightly, and that functional can close a real gap."]}, "run_times": {"this_property": ["r²SCAN relaxation in a fixed cell, 7 runs (24 atoms, 224 k-points, spin-polarised): from 68 s (2 steps) to 3.7 min (4 steps) on 16 vCPUs (AMD EPYC), summing to 16 min."]}}